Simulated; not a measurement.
{"formula": "RbCdRuCl6", "space_group": "C2", "property": "effective masses", "method": {"name": "r²SCAN+rVV10 without spin–orbit coupling or phonons, as the bare bands' conductivity masses, averaged over each edge's carriers at 300 K", "program": "The DFT code and BoltzTraP2 26.3.1"}, "notes": ["A carrier's mass is the harmonic mean over directions.", "The distance to the next band is the least at one k-point, among the states within 0.1 eV of the edge.", "A density-of-states mass is that of one band with both spins which would hold as many carriers.", "The moments are held in their order, which a real crystal may have lost at 300 K. Another order, even of nearly the same energy, can halve or double a heavy mass.", "Values are capped at 50 mₑ. A heavier mass is only rough, and the interpolation's noise can make it far too light.", "Coordinates of k are in the reciprocal axes of the conventional cell.", "The remaining notes are on the crystal's structure and ground state.", "Without a U, the gap in r²SCAN+rVV10 of a compound with moments on an open d shell can be several times too narrow.", "r²SCAN+rVV10 can choose the wrong magnetic order, or give one to a crystal that really has none."], "caution": "Some of these results are doubtful; see the notes after them.", "values": {"electron_mass_mₑ": 18, "electron_masses_by_direction_mₑ": {"along c": 8.4, "along b": 29, "normal to the bc plane": "over 50"}, "electron_density_of_states_mass_mₑ": 6.6, "effective_density_of_conduction_states_at_300_K_per_cm3": 4.3e+20, "conduction_bottom_at": "zone-boundary point k = (1, 0, −0.5)", "distance_to_the_next_conduction_band_of_its_spin_eV": 0.0, "distance_to_the_conduction_bottom_of_the_other_spin_eV": 1.35, "hole_mass_mₑ": 11, "hole_masses_by_direction_mₑ": {"at 2° from c": 5.1, "at 2° from the normal to the bc plane": 22, "along b": 31}, "hole_density_of_states_mass_mₑ": 7.9, "effective_density_of_valence_states_at_300_K_per_cm3": 5.6e+20, "valence_top_at": "zone-boundary point k = (0.5, 0.5, −0.5)", "distance_to_the_next_valence_band_of_its_spin_eV": 0.01, "distance_to_the_valence_top_of_the_other_spin_eV": 0.35}, "structure": {"cell": {"a": 15.562, "b": 11.151, "c": 6.57, "beta": 114.34}, "sites": [["Rb", "2a", 0, 0, 0], ["Rb", "2b", 0, 0.4689, 0.5], ["Cd", "4c", 0.2464, 0.815, 0.7226], ["Ru", "4c", 0.2479, 0.1514, 0.7681], ["Cl", "4c", 0.1464, 0.2832, 0.8486], ["Cl", "4c", 0.1483, 0.166, 0.3833], ["Cl", "4c", 0.1524, 0.6558, 0.843], ["Cl", "4c", 0.1528, 0.5059, 0.2863], ["Cl", "4c", 0.1533, 0.9915, 0.7958], ["Cl", "4c", 0.1584, 0.805, 0.2876]], "relaxed_in": "r²SCAN+rVV10", "starting_structure": "a calculated one from the Alexandria database"}, "ground_state": {"method": "r²SCAN+rVV10", "program": "dft", "energy_above_hull_meV_per_atom": 48, "magnetic_order": "ferromagnetic", "kind_of_order_is_decided_in_this_method": false}, "notes_on_the_results": {"notes": ["The conduction band comes within 0.02 eV of its bottom at a point near k = (0.56, 0, −0.48) too.", "Electrons, whose edge lies at the zone-boundary point k = (1, 0, −0.5): 8.42 mₑ along c, 29.4 along b and 70 normal to the bc plane, with a harmonic mean of 18.0. Their band comes within 0.02 eV of that edge at a point near k = (0.56, 0, −0.48), where the gap counts as direct. Their density-of-states mass, that of one band with both spins which would hold as many carriers as all their valleys do, is 6.63 mₑ. At the edge's own wavevector, the next band of its spin lies 0.05 eV higher. Among the states within 0.1 eV of the edge, that vertical distance falls to zero. The other spin's edge lies about 1.35 eV higher.", "The valence band comes within 0.02 eV of its top at a point near k = (0.56, 0, −0.48) too.", "The gap of these bands, 0.59 eV, is well under HSE06's, 2.08, so their edges may be other states than the real ones, or have other shapes.", "The remaining notes are on the crystal's structure and ground state.", "The crystal's relaxation began in space group P312 with 9 atoms in the primitive cell, and didn't keep that symmetry.", "The ground state leaves out spin–orbit coupling, which is strong on Ru, and can change or remove the moments, and with them the order and any gap."], "on_the_method": {"known_error": "We have no test on magnets or on bands as narrow as its electrons' and holes', whose masses depend strongly on the functional, and whose real carriers often hop as small polarons."}}, "run_times": {"this_property": ["r²SCAN+rVV10 single point with band energies, 5 runs (18 atoms, 80 k-points, spin-polarised): from 49 s (bands at 1 k-point) to 4.5 min (bands at 320 k-points) on 16 vCPUs, summing to 9.9 min.", "BoltzTraP2, band interpolation and Boltzmann transport (18 atoms, 10 bands, 191 irreducible k-points): 3 s on 4 vCPUs (AMD EPYC).", "Together these used 2.6 vCPU-hours."]}}